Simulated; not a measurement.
{"formula": "Ba3Sn2", "space_group": "P4_32_12", "property": "point defect", "of": {"defect": "C on Sn's site"}, "method": {"name": "HSE06 supercell at one k-point, with the atoms held where r²SCAN left them after a search in PBEsol, and corrected for its size", "program": "VASP 6.6.1, with our DFT code for the band gap and the permittivities, and pydefect 0.10.1 for the correction"}, "notes": ["Charges from +4 to −2 were calculated, in a supercell of 80 atoms whose images lie 13.4 Å apart. There, at one mean-value k-point, away from Γ, VASP relaxed 24 defect structures with PBEsol, and then, with r²SCAN, the best at each charge that the defect held. A relaxation stops, often at its first step in the second functional, once it is predicted to gain under 4 meV more in the first or 8 meV in the second, and that gain is counted. One that runs out of steps may have up to 50 meV left. The size correction (after Kumagai and Oba) uses a static permittivity of 27 to 28 by axis.", "An electron that might trap itself beside it wasn't sought. Only the nearest neighbours are listed, so longer bonds may be left out."], "caution": "Some of these results are doubtful; see the notes after them.", "structure": {"cell": {"a": 6.68, "c": 18.021}, "sites": [["Ba", "4a", 0.1765, 0.1765, 0], ["Ba", "8b", 0.0834, 0.3411, 0.386], ["Sn", "8b", 0.0851, 0.1723, 0.7974]], "relaxed_in": "r²SCAN", "starting_structure": "a calculated one from the Materials Project"}, "values": {"host_band_gap_eV": 0.75, "stable_charges": null, "transition_levels": [{"charges": "+1/0", "above_valence_band_eV": 0.3, "below_conduction_band_eV": 0.45}, {"charges": "0/-1", "above_valence_band_eV": null, "below_conduction_band_eV": null}]}, "ground_state": {"method": "r²SCAN", "program": "our DFT code", "energy_above_hull_meV_per_atom": 0, "magnetic_order": "none"}, "notes_on_the_results": {"notes": ["VASP then ran HSE06 on four of the defect's structures and on the perfect cell, with the atoms held. Those are the states that were stable in r²SCAN or might become so, and the hybrid hasn't tested any other charge. The valence-band top is the perfect cell's highest level, moved by r²SCAN's step from its k-point to the true top, and the gap of 0.8 eV is HSE06's by our DFT code. These values leave out spin–orbit coupling, which narrows the ground state's gap by 0.03 eV.", "A carrier is widely spread in the hybrid. In so small a cell its exchange with itself and the size correction then make its level too deep, so that isn't settled.", "As the Fermi level rises through the gap, the defect's charge seems to go from +1 to 0, then −1. (+1/0) lies 0.30 eV above the valence-band top and 0.45 eV below the conduction-band bottom. (0/−1) isn't settled, and came out 0.59 eV above the valence-band top and 0.16 eV below the conduction-band bottom.", "Counting from the valence-band top, the study from r²SCAN's energies, in the same gap, has (+1/0) at 0.36 eV; (0/−1) at 0.59 eV.", "At a charge of 0, it has 1 Sn at 2.19 Å and 2 Ba at 2.61 to 2.80 Å, where Sn had 1 Sn at 2.97 Å and 2 Ba at 3.55 Å (of which 1 Ba is now 4.54 Å away), and lies 1.6 Å off the site, and one Sn atom has moved 2.5 Å towards the defect's site. At a charge of −1, with one unpaired electron, it has 1 Sn at 2.19 Å and 2 Ba at 2.60 to 2.80 Å, where Sn had 1 Sn at 2.97 Å and 2 Ba at 3.55 Å (of which 1 Ba is now 4.52 Å away), and lies 1.6 Å off the site, and one Sn atom has moved 2.5 Å towards the defect's site. At a charge of +1, with one unpaired electron and 51% of the atoms' spin on one C, it has 1 Sn at 2.16 Å and 1 Ba at 2.82 Å, where Sn had 1 Sn at 2.97 Å and 2 Ba at 3.55 Å (of which 1 Ba is now 4.54 Å away), and lies 1.5 Å off the site, and one Sn atom has moved 2.4 Å towards the defect's site.", "At a charge of −1 a carrier has a wide orbital, which in so small a cell gains up to 0.04 eV too much by exchange with itself, so it may be bound that much less.", "The remaining notes are on the crystal's structure and ground state.", "At its size, the gap in r²SCAN is typically 20 to 40% too narrow, by our tests, and can be under half the real one."], "on_the_method": {"known_error": "This sort of defect wasn't checked systematically, but donors' levels deeper than 0.1 eV were 0.3 eV from measured ones on average, and anion vacancies' 0.5 eV."}}, "run_times": {"this_property": ["Our DFT code, r²SCAN single point (20 atoms, 16 k-points): 16 s on 4 vCPUs (Intel Xeon 6975P-C).", "Our DFT code, r²SCAN single point (20 atoms, 50 k-points): 36 s on 4 vCPUs (Intel Xeon 6975P-C).", "Our DFT code, HSE06 single point with band energies (20 atoms, 16 k-points, bands at 4 k-points): 4.9 min on 32 vCPUs (AMD EPYC).", "Our DFT code, r²SCAN single point with band energies (20 atoms, 36 k-points, bands at 4 k-points): 48 s on 4 vCPUs (Intel Xeon 6975P-C).", "Our DFT code, r²SCAN DFPT Γ-point phonons, permittivity and Born charges with their ground state (20 atoms, 50 k-points, further k-points of its own for the field's response): 5.9 min on 16 vCPUs (AMD EPYC).", "pydefect, finite-size charge corrections, 31 runs: 2 to 3 s each on 4 vCPUs, summing to 67 s.", "Its runs, timed or not, include those on the perfect crystal, and the semilocal search for the defect's structures."]}}